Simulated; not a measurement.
{"series": "Exchange of hydroxide, oxide or water for L, with a charge of −1, and a proton, to give Ti(IV) with 1 × L, at a net charge of 0", "what_changes": "the ligand L", "about": "These values are gathered from the members' own records, and the series may have further members that aren't given here. A pair of members is compared in the methods that have both. The methods disagree on it if two put it in opposite orders, each by more than any stated margin, and it's otherwise too close to tell if one is within that margin. Signs are counted likewise. A percentage is null where the mean size is within the margin. Agreement between methods doesn't show that they're right.", "quantities": [{"quantity": "log₁₀ K of exchange, with 12 outer waters", "methods_and_checks": ["Single points in def2-TZVPD and SMD water, with any CCSD(T) in a local approximation (DLPNO) and near its basis limit, on B3LYP-D4's structures and vibrations of the lowest forms that a learned potential proposed, at 25 °C. Any CCSD(T) has ωB97M-V's outer waters. All methods share their arrangements, which scatter by about 6 kJ/mol a solute, so small differences between members may be chance. We found too few measured constants of this sort to check it. As a rough guide, this is the check of our binding constants. Against 553 binding constants that were measured, or follow from measured constants, ωB97M-V's values with 12 outer waters were 2.5 powers of ten off on average (50% of their mean size), with a mean error of +1.8.", "The local approximation can err more for a metal's oxo ions than for other species. On seven such reactions it was within 0.04 eV of canonical CCSD(T) for four, and off by 1.0, 2.2 and 2.3 powers of ten for the rest, the last being for HMnO₄'s pKa with no outer waters, which it puts at −2.0 against the canonical −4.3 (about 50% off)."], "members": [{"member": "bromide, as Br⁻", "note": "[Ti(OH)₄(H₂O)₂] + Br⁻ + H⁺ ⇌ [TiBr(OH)₃(H₂O)₂] + H₂O.", "ωB97M-V": -1.6, "PBE0-D3(BJ)": -2.0, "r²SCAN-D4": -3.9, "CCSD(T)": 0.0}, {"member": "carbonate, as HCO₃⁻", "note": "[Ti(OH)₄(H₂O)₂] + HCO₃⁻ + H⁺ ⇌ [Ti(HCO₃)(OH)₃(H₂O)₂] + H₂O.", "ωB97M-V": 11.6, "PBE0-D3(BJ)": 9.8, "r²SCAN-D4": 8.9, "CCSD(T)": 13.4}, {"member": "chloride, as Cl⁻", "note": "[Ti(OH)₄(H₂O)₂] + Cl⁻ + H⁺ ⇌ [TiCl(OH)₃(H₂O)₂] + H₂O.", "ωB97M-V": 2.2, "PBE0-D3(BJ)": 1.7, "r²SCAN-D4": 0.2, "CCSD(T)": 4.4}, {"member": "hypophosphite, as H₂PO₂⁻", "note": "[Ti(OH)₄(H₂O)₂] + H₂PO₂⁻ + H⁺ ⇌ [Ti(H₂PO₂)(OH)₃(H₂O)₂] + H₂O.", "ωB97M-V": 9.5, "PBE0-D3(BJ)": 8.3, "r²SCAN-D4": 6.9, "CCSD(T)": 10.6}, {"member": "methanesulfonate, as CH₃O₃S⁻", "note": "[Ti(OH)₄(H₂O)₂] + CH₃O₃S⁻ + H⁺ ⇌ [Ti(CH₃O₃S)(OH)₃(H₂O)₂] + H₂O.", "ωB97M-V": 6.9, "PBE0-D3(BJ)": 6.6, "r²SCAN-D4": 5.0, "CCSD(T)": 7.7}, {"member": "nitrate, as NO₃⁻", "note": "[Ti(OH)₄(H₂O)₂] + NO₃⁻ + H⁺ ⇌ [TiO(NO₃)(OH)(H₂O)₃] + H₂O.", "ωB97M-V": 4.3, "PBE0-D3(BJ)": 4.0, "r²SCAN-D4": 2.2}, {"member": "pyrophosphate, as H₃P₂O₇⁻", "note": "[Ti(OH)₄(H₂O)₂] + H₃P₂O₇⁻ + H⁺ ⇌ [TiO(H₂P₂O₇)(H₂O)₃] + 2 H₂O. Its record lists a doubt.", "ωB97M-V": 13.3, "PBE0-D3(BJ)": 11.6, "r²SCAN-D4": 7.8}, {"member": "sulfamate, as H₂NSO₃⁻", "note": "[Ti(OH)₄(H₂O)₂] + H₂NSO₃⁻ + H⁺ ⇌ [Ti(H₂NSO₃)(OH)₃(H₂O)₂] + H₂O.", "ωB97M-V": 6.9, "PBE0-D3(BJ)": 6.9, "r²SCAN-D4": 5.3, "CCSD(T)": 8.0}, {"member": "sulfate, as HSO₄⁻", "note": "[Ti(OH)₄(H₂O)₂] + HSO₄⁻ + H⁺ ⇌ [TiO(SO₄)(H₂O)₄] + H₂O.", "ωB97M-V": 10.3, "PBE0-D3(BJ)": 9.9, "r²SCAN-D4": 6.6}, {"member": "sulfite, as HSO₃⁻", "note": "[Ti(OH)₄(H₂O)₂] + HSO₃⁻ + H⁺ ⇌ [Ti(SO₃)(OH)₂(H₂O)₂] + 2 H₂O.", "ωB97M-V": 8.6, "PBE0-D3(BJ)": 8.5, "r²SCAN-D4": 6.7, "CCSD(T)": 11.8}, {"member": "trifluoroacetate, as C₂F₃O₂⁻", "note": "[Ti(OH)₄(H₂O)₂] + C₂F₃O₂⁻ + H⁺ ⇌ [TiO(C₂F₃O₂)(OH)(H₂O)₃] + H₂O.", "ωB97M-V": 7.5, "PBE0-D3(BJ)": 6.7, "r²SCAN-D4": 5.1}]}, {"quantity": "log₁₀ K of exchange, with no outer waters", "methods_and_checks": ["Single points in def2-TZVPD and SMD water, with any CCSD(T) in a local approximation (DLPNO) and near its basis limit, on B3LYP-D4's structures and vibrations of the lowest forms that a learned potential proposed, at 25 °C. Each species' form was chosen by ωB97M-V, allowing for outer waters, and so needn't be its lowest without them, or in another method. We found too few measured constants of this sort to check it. As a rough guide, this is the check of our binding constants. Against 553 binding constants that were measured, or follow from measured constants, ωB97M-V's values with no outer waters were 9.3 powers of ten off on average (185% of their mean size), with a mean error of +9.3.", "The local approximation can err more for a metal's oxo ions than for other species. On seven such reactions it was within 0.04 eV of canonical CCSD(T) for four, and off by 1.0, 2.2 and 2.3 powers of ten for the rest, the last being for HMnO₄'s pKa with no outer waters, which it puts at −2.0 against the canonical −4.3 (about 50% off)."], "members": [{"member": "bromide, as Br⁻", "note": "[Ti(OH)₄(H₂O)₂] + Br⁻ + H⁺ ⇌ [TiBr(OH)₃(H₂O)₂] + H₂O.", "ωB97M-V": 5.7, "PBE0-D3(BJ)": 9.1, "r²SCAN-D4": 7.4, "LC-ωPBE-D3(BJ)": 9.3, "CCSD(T)": 9.0}, {"member": "carbonate, as HCO₃⁻", "note": "[Ti(OH)₄(H₂O)₂] + HCO₃⁻ + H⁺ ⇌ [Ti(HCO₃)(OH)₃(H₂O)₂] + H₂O.", "ωB97M-V": 7.7, "PBE0-D3(BJ)": 10.4, "r²SCAN-D4": 9.5, "LC-ωPBE-D3(BJ)": 10.4, "CCSD(T)": 11.1}, {"member": "chloride, as Cl⁻", "note": "[Ti(OH)₄(H₂O)₂] + Cl⁻ + H⁺ ⇌ [TiCl(OH)₃(H₂O)₂] + H₂O.", "ωB97M-V": 8.3, "PBE0-D3(BJ)": 11.6, "r²SCAN-D4": 10.2, "LC-ωPBE-D3(BJ)": 11.8, "CCSD(T)": 12.2}, {"member": "hypophosphite, as H₂PO₂⁻", "note": "[Ti(OH)₄(H₂O)₂] + H₂PO₂⁻ + H⁺ ⇌ [Ti(H₂PO₂)(OH)₃(H₂O)₂] + H₂O.", "ωB97M-V": 10.0, "r²SCAN-D4": 11.4, "LC-ωPBE-D3(BJ)": 13.3, "CCSD(T)": 12.8}, {"member": "methanesulfonate, as CH₃O₃S⁻", "note": "[Ti(OH)₄(H₂O)₂] + CH₃O₃S⁻ + H⁺ ⇌ [Ti(CH₃O₃S)(OH)₃(H₂O)₂] + H₂O.", "ωB97M-V": 4.8, "PBE0-D3(BJ)": 7.5, "r²SCAN-D4": 6.2, "LC-ωPBE-D3(BJ)": 7.9, "CCSD(T)": 7.2}, {"member": "nitrate, as NO₃⁻", "note": "[Ti(OH)₄(H₂O)₂] + NO₃⁻ + H⁺ ⇌ [TiO(NO₃)(OH)(H₂O)₃] + H₂O.", "ωB97M-V": 1.9, "PBE0-D3(BJ)": 3.9, "r²SCAN-D4": 2.5, "LC-ωPBE-D3(BJ)": 5.2}, {"member": "pyrophosphate, as H₃P₂O₇⁻", "note": "[Ti(OH)₄(H₂O)₂] + H₃P₂O₇⁻ + H⁺ ⇌ [TiO(H₂P₂O₇)(H₂O)₃] + 2 H₂O. Its record lists a doubt.", "ωB97M-V": 15.6, "PBE0-D3(BJ)": 18.1, "r²SCAN-D4": 14.6, "LC-ωPBE-D3(BJ)": 20.7, "CCSD(T)": 26.0}, {"member": "sulfamate, as H₂NSO₃⁻", "note": "[Ti(OH)₄(H₂O)₂] + H₂NSO₃⁻ + H⁺ ⇌ [Ti(H₂NSO₃)(OH)₃(H₂O)₂] + H₂O.", "ωB97M-V": 1.6, "PBE0-D3(BJ)": 5.3, "r²SCAN-D4": 3.6, "LC-ωPBE-D3(BJ)": 5.3, "CCSD(T)": 4.3}, {"member": "sulfate, as HSO₄⁻", "note": "[Ti(OH)₄(H₂O)₂] + HSO₄⁻ + H⁺ ⇌ [TiO(SO₄)(H₂O)₄] + H₂O.", "ωB97M-V": 6.4, "PBE0-D3(BJ)": 8.8, "r²SCAN-D4": 6.2, "LC-ωPBE-D3(BJ)": 10.7}, {"member": "sulfite, as HSO₃⁻", "note": "[Ti(OH)₄(H₂O)₂] + HSO₃⁻ + H⁺ ⇌ [Ti(SO₃)(OH)₂(H₂O)₂] + 2 H₂O.", "ωB97M-V": 8.7, "PBE0-D3(BJ)": 11.5, "r²SCAN-D4": 9.7, "CCSD(T)": 13.5}, {"member": "trifluoroacetate, as C₂F₃O₂⁻", "note": "[Ti(OH)₄(H₂O)₂] + C₂F₃O₂⁻ + H⁺ ⇌ [TiO(C₂F₃O₂)(OH)(H₂O)₃] + H₂O.", "ωB97M-V": 3.4, "PBE0-D3(BJ)": 5.7, "r²SCAN-D4": 3.9, "LC-ωPBE-D3(BJ)": 7.0}]}, {"quantity": "the product's shortest bond from the centre to that ligand, in Å", "methods_and_checks": ["B3LYP-D4 in C-PCM water, with no outer waters. Each species' form was chosen by ωB97M-V, allowing for outer waters, and so needn't be its lowest without them, or in another method."], "members": [{"member": "bromide, as Br⁻", "note": "In [TiBr(OH)₃(H₂O)₂].", "B3LYP-D4": 2.701}, {"member": "carbonate, as HCO₃⁻", "note": "In [Ti(HCO₃)(OH)₃(H₂O)₂].", "B3LYP-D4": 2.085}, {"member": "chloride, as Cl⁻", "note": "In [TiCl(OH)₃(H₂O)₂].", "B3LYP-D4": 2.447}, {"member": "hypophosphite, as H₂PO₂⁻", "note": "In [Ti(H₂PO₂)(OH)₃(H₂O)₂].", "B3LYP-D4": 2.005}, {"member": "methanesulfonate, as CH₃O₃S⁻", "note": "In [Ti(CH₃O₃S)(OH)₃(H₂O)₂].", "B3LYP-D4": 2.106}, {"member": "nitrate, as NO₃⁻", "note": "In [TiO(NO₃)(OH)(H₂O)₃].", "B3LYP-D4": 2.244}, {"member": "pyrophosphate, as H₃P₂O₇⁻", "note": "In [TiO(H₂P₂O₇)(H₂O)₃].", "B3LYP-D4": 1.974}, {"member": "sulfamate, as H₂NSO₃⁻", "note": "In [Ti(H₂NSO₃)(OH)₃(H₂O)₂].", "B3LYP-D4": 2.539}, {"member": "sulfate, as HSO₄⁻", "note": "In [TiO(SO₄)(H₂O)₄].", "B3LYP-D4": 1.952}, {"member": "sulfite, as HSO₃⁻", "note": "In [Ti(SO₃)(OH)₂(H₂O)₂].", "B3LYP-D4": 1.963}, {"member": "trifluoroacetate, as C₂F₃O₂⁻", "note": "In [TiO(C₂F₃O₂)(OH)(H₂O)₃].", "B3LYP-D4": 2.11}]}]}